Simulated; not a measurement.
{"fragment": "Br2", "formula": "Br2", "face": "ScSi(010)", "about": "Part of a network of reactions for the thermal atomic layer deposition of ScSi on itself. The slab was cut from the crystal at rev-vdW-DF2's lattice (a = 3.975, b = 9.870, c = 3.658 Å), and is 7.6 Å thick, with its lowest 50% of atoms held and Sc and Si outermost. In rev-vdW-DF2 it had the lowest surface energy of 26 endings of 9 low-index faces that aren't polar, each in its smallest cell, at chemical potentials midway between those of the film's equilibria with its two neighbouring solids. In rev-vdW-DF2's tests of this slab with Cl, CO and an adatom, a finer k-mesh than the energies' moved an energy of adsorption by up to 0.01 eV (0.6%), a wider cell (where the site was the same) by 0.007 eV (0.3%), and more held layers by 0.02 eV (1.1%), where the percentages are of those energies' mean size. Its low work function can bring the program's warning of density in the vacuum, but 7.5 Å more vacuum moved the energies of HN(CH₃)₂, CH₃ and Br by at most 0.001 eV (0.1% of their binding).", "method": "Plane-wave PAW DFT. rev-vdW-DF2 made the structures and vibrations, from starts that learned potentials proposed, and r²SCAN+rVV10, optB88-vdW and RPBE are single points on those structures. optB88-vdW is close kin to rev-vdW-DF2, so their agreement shows little, and RPBE has no dispersion, so it binds large fragments too weakly. A star marks what is adsorbed. Each fragment is alone in its cell on a clean face, where a film that grows is crowded and rough. Energies are electronic, with no zero-point energy unless they say so. The slab is Sc32Si32, with its lowest 32 atoms held, in a cell of 1.16 nm² by 22.5 Å, with a dipole correction. Its k-mesh is 2×2 shifted for structures and 3×3 for energies, which are extrapolated from a Gaussian smearing of 0.2 eV. Each energy had a search for lower electronic states. rev-vdW-DF2's also tested for a magnet, and the other methods have spin only where it found one. Free molecules and solids were relaxed in rev-vdW-DF2 too, in cells and meshes of their own, and each method has one cutoff for them and the slab. Atoms count as bonded within 1.22 times the sum of their covalent radii plus 0.1 Å, and hollows of different stacking aren't told apart. Wavenumbers are with the slab held still, so by the reduced mass the stretch of a bond to one of its atoms is too low, by up to about half where that atom is much the lighter.", "search": "The learned potential PET-MAD relaxed 40 starts, which were made by docking it at random sites. Another learned potential relaxed 48 more starts. DFT relaxed 2 of the proposed structures.", "known_errors": ["Against 9 binding energies of H, O and small molecules on Ru, Rh and Ir, derived from measurements, the mean absolute error was 0.33 eV (29% of the mean size) in rev-vdW-DF2, 0.49 (43%) in r²SCAN+rVV10, 0.33 (29%) in optB88-vdW and 0.29 (25%) in RPBE. In rev-vdW-DF2, all of them were too strong. RPBE's error is mostly that of NH₃ and two alkanes, which it binds too weakly or not at all. In rev-vdW-DF2, 7 differences between them of over 0.2 eV (0.61 on average) were 25% off, and 100% had the right sign. So rev-vdW-DF2 missed our pass mark (0.2 eV and 25%, with differences under 50% off and 85% right in sign). Trends between faces are barely tested. No measured case had a halogen, a precursor or a large ligand, or was on Mo or a compound.", "A random 75 early fragments were searched again, about three times as hard and from another seed. In rev-vdW-DF2 that found a state over 0.1 eV lower (3% of a mean formation energy) in 6 of them, by at most 0.8 eV. The larger ones among them had had about 50 to 65 starts on PET-MAD, where later ones have 112."], "first_starts_that_became_something_else_on_PET-MAD": {"2 Br*": 40}, "outcome": "No minimum was found in which it stays whole. In rev-vdW-DF2 the lowest of its starts relaxed to 2 Br*.", "run_times": ["a search for a fragment's poses with the learned potential PET-MAD (66 atoms): 126 s on 16 vCPUs (AMD EPYC).", "relaxations with a learned potential, and not DFT (66 atoms): 10 s on one shared H100.", "rev-vdW-DF2 relaxation of a slab, 3 runs (64 to 66 atoms): 37 to 152 s each on 16 vCPUs (AMD EPYC, Intel Xeon).", "rev-vdW-DF2 single point on a slab, with a search for lower electronic states, 2 runs (64 atoms): 38 to 219 s each on 16 vCPUs (AMD EPYC, Intel Xeon).", "r²SCAN+rVV10 single point on a slab, with a search for lower electronic states (64 atoms): 267 s on 16 vCPUs (Intel Xeon).", "optB88-vdW single point on a slab, with a search for lower electronic states (64 atoms): 47 s on 16 vCPUs (AMD EPYC).", "RPBE single point on a slab, with a search for lower electronic states (64 atoms): 60 s on 16 vCPUs (Intel Xeon)."]}